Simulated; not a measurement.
{"what": "The passage of one Se atom through graphene with a divacancy whose 4 rim atoms are replaced by O.", "series": ["Non-metal atoms through graphene with a divacancy whose 4 rim atoms are replaced by O (the atom changes)", "Se atoms through openings in graphene (the opening changes)"], "method": "Plane-wave PAW DFT in VASP 6.6.1, with Gaussian smearing of 0.05 eV, and a correction of the energy for the cell's dipole. Structures, and every value that names no other method, are from r²SCAN+rVV10 on a shifted 2×2 k-mesh, at its own lattice constant. Structures, paths and vibrations are on quicker settings (450 eV, coarser grids and softer datasets), and the values under energies are single points at 500 eV. At each minimum and top the next lower total moment was tried too. So was the next higher, if the free guest and the empty sheet have that much, if moments were opposed, or if the gap for turning a spin was under 1.2 eV. Where a low-lying state had two or more unpaired electrons on separate atoms, one start with those opposed was tried as well. The values of HSE06+D3(BJ), rev-vdW-DF2, RPBE+D3(0) are single points at those structures, from r²SCAN+rVV10's lowest spin state and any of another total within 0.4 eV, and not their own minima or saddles. D3 is added by the library dftd3, with no three-body term. Each value under energies includes the change that r²SCAN+rVV10 gave on a shifted 4×4 k-mesh. The periodic cell is neutral, with one guest, and the sheet free-standing, with no substrate or field. Spin is collinear, with no spin–orbit coupling. Energies are static, with no zero-point or thermal terms, except where they say so.", "search": "The learned potential PET-MAD-S 1.6 proposed the structures: it dropped the atom on up to ten spots of each face (or of one, where they're alike) and put it at 16 random places in the sheet, all within 2.5 Å of the defect's middle, and relaxed 6 ways through, of which 3 had their minima relaxed in DFT. The minima and tops given here were then relaxed in r²SCAN+rVV10, with every atom free and the cell fixed, by our own optimiser. A hop's images were roughly relaxed across it, each with a spring to its proposed place, and its saddle was then converged with no spring. A saddle's order was tested only in the guest's own vibrations. The atom was also dropped into the widest channel in r²SCAN+rVV10 itself, and straight over the potential's best landing if that lay within the sheet and no other drop had reached it. The path is the lowest over all those hops, which may be joined through copies by symmetry. Hops that looked far lower than the highest weren't climbed. No path was tried on which the atom stays behind in place of one of the sheet's, or carries one away, so a lower route may exist.", "lab_check": "This kind missed its only measured barrier: r²SCAN+rVV10 gives 4.2 eV for H through flat graphene, four times the 1.0 eV that one lab infers for it (Sun et al., arXiv:1912.09220), perhaps of another process. H's binding to graphene is within 3% of a value inferred from its lifetime on graphite, and Si's bond in graphene's vacancy within 4% of its imaged length. Six of seven observed sites or moments are right. The exception is H on h-BN, which is seen on B in a thin film, and here rests unbonded. Nothing is checked for the chalcogenides, or for a barrier at a defect.", "known_errors": "The search can miss a lower path or minimum. Two random cases that were searched again, harder and from another seed, gave the same within 1 meV, which is too few to say how often. The cell's size is still untested for atoms. The other functionals are at the main one's lattice constant, so part of their spread is strain. In graphene and h-BN, RPBE gains about 0.8 eV for each Å by which the sheet's bonds lengthen in all, which can be most of a low barrier, and rev-vdW-DF2 a third of that. ", "definitions": "A minimum counts if the guest has pulled none of the sheet's atoms from its place and lies within 3.3 Å of the defect's axis, or else only where no other was found. A landing is the lowest such one that an atom dropped from that side relaxed into, which can lie within the sheet, or any lower one on the paths at over 0.5 Å from the middle on that side, if the way from there has the same top. A barrier is the path's top over that landing, so it leaves out the energy to get away again afterwards. The binding energy is the free atom's and the empty sheet's, less that of the deepest minimum that counts, which needn't lie on the path. A height is over the sheet's middle plane, as that lies about the atom. ", "empty_sheet": {"cell": "C66O4", "lattice_constant_A": 2.456, "faces_are_alike": true, "widest_straight_channel_radius_to_the_nuclei_A": 1.9, "buckling_A": 0.0, "cell_moment_muB": 0, "about": "It was relaxed from the lowest form that an earlier search, in our DFT code, had found from starts near the plain cut. One whose atoms have hopped to other sites could be lower.", "largest_move_as_the_opening_relaxed_A": 0.1}, "free_atom_moment_muB": {"r²SCAN+rVV10": 2.0, "HSE06+D3(BJ)": 2.0, "rev-vdW-DF2": 2.0, "RPBE+D3(0)": 2.0}, "outcome": "In r²SCAN+rVV10 the top lies 0.8 eV over the free atom, so a landed atom leaves the sheet more easily than it passes, unless leaving has as high a barrier, which wasn't calculated.", "energies": {"barrier_from_above_eV": {"r²SCAN+rVV10": 2.13, "HSE06+D3(BJ)": 2.33, "rev-vdW-DF2": 2.07, "RPBE+D3(0)": 2.18}, "binding_energy_eV": {"r²SCAN+rVV10": 1.32, "HSE06+D3(BJ)": 1.29, "rev-vdW-DF2": 1.49, "RPBE+D3(0)": 1.21}, "top_over_the_free_atom_eV": {"r²SCAN+rVV10": 0.81, "HSE06+D3(BJ)": 1.04, "rev-vdW-DF2": 0.58, "RPBE+D3(0)": 0.96}, "deepest_minimum_over_an_adatom_on_the_perfect_sheet_eV": {"r²SCAN+rVV10": -1.12, "HSE06+D3(BJ)": -1.07, "rev-vdW-DF2": -1.24, "RPBE+D3(0)": -0.99}, "top_over_an_adatom_on_the_perfect_sheet_eV": {"r²SCAN+rVV10": 1.01, "HSE06+D3(BJ)": 1.27, "rev-vdW-DF2": 0.83, "RPBE+D3(0)": 1.19}}, "agreement": {"barrier_from_above": "The 4 functionals span 0.26 eV (12% of r²SCAN+rVV10's value), and agree on the sign.", "binding_energy": "The 4 functionals span 0.28 eV (21% of r²SCAN+rVV10's value), and agree on the sign.", "top_over_the_free_atom": "The 4 functionals span 0.46 eV (57% of r²SCAN+rVV10's value), and agree on the sign."}, "the_guest's_vibrations_per_cm": {"about": "Harmonic, and negative where imaginary. The sheet is held still, so the top's lowest, which is taken as the one along the path, can be real. Those under about 100, or 200 for H, are within the noise.", "at_the_landing_from_above": [109, 113, 221], "at_the_top": [79, 239, 357]}, "what_zero_point_energy_would_add_to_the_barrier_eV": 0.01, "rates": {"about": "Passages a second of an atom at the upper landing, by harmonic transition-state theory with no tunnelling: the prefactor times exp(−barrier/kT). The prefactor has only the guest's own vibrations and zero-point energy, with the sheet held still and soft or imaginary modes taken as at least 50 cm⁻¹, so it's rough, by a factor of ten or more. It leaves out getting away on the far side, and the atom's leaving, pairing or etching the sheet by easier ways.", "at_25_C": {"log10_of_the_prefactor_per_s": 11.9, "log10_of_the_rate_per_s": {"r²SCAN+rVV10": -24.1, "HSE06+D3(BJ)": -27.5, "rev-vdW-DF2": -23.1, "RPBE+D3(0)": -24.9}, "spread_in_decades": 4.4}, "at_400_C": {"log10_of_the_prefactor_per_s": 12.0, "log10_of_the_rate_per_s": {"r²SCAN+rVV10": -4.0, "HSE06+D3(BJ)": -5.5, "rev-vdW-DF2": -3.5, "RPBE+D3(0)": -4.4}, "spread_in_decades": 1.9}}, "landing_from_above": {"height_A": 2.13, "nearest_neighbours_A": {"C": [2.06, 2.06]}, "moment_in_the_guest's_paw_sphere_muB": 0.0, "guest_bader_charge_e": -0.08, "largest_move_of_a_sheet_atom_A": 0.34, "cell_moment_muB": 0}, "top_of_the_path": {"height_A": 0.24, "nearest_neighbours_A": {"C": [1.81, 2.01]}, "moment_in_the_guest's_paw_sphere_muB": 0.0, "guest_bader_charge_e": 0.39, "largest_move_of_a_sheet_atom_A": 2.9, "sheet_bonds_opened": ["C–O from 1.38 to 3.61 Å"], "cell_moment_muB": 0, "energy_of_deforming_the_sheet_alone_eV": 5.0}, "path": {"about": "From above to below, in r²SCAN+rVV10 on the quicker settings and the coarser mesh. Energies count from the landing from above, and the images' include the smearing's entropy. Images are only roughly relaxed, on springs, and can lie a few per cent over a saddle. Of two humps in a hop that mirror each other only one was climbed. ", "steps": [{"minimum_eV": 0.0, "height_A": 2.13, "nearest_neighbours_A": {"C": [2.06, 2.06]}}, {"hop": "climbed", "top_eV": 1.93, "images_height_A": [2.13, 2.18, 2.25, 2.29, 2.22, 2.02, 1.79, 1.86, 1.74], "images_eV": [0.0, 0.17, 0.49, 0.97, 0.77, 1.3, 1.93, 1.8, 1.63], "images_cell_moment_muB": [0.0, 0.0, 0.0, 0.0, 0.0, 0.0, 0.0, 0.0, 0.0], "its_dips_relaxed": [{"minimum_eV": 0.72, "height_A": 2.05, "nearest_neighbours_A": {"C": [1.85]}}]}, {"minimum_eV": 1.63, "height_A": 1.74, "nearest_neighbours_A": {"O": [1.82], "C": [1.86]}}, {"hop": "climbed", "top_eV": 2.14, "images_height_A": [1.74, 1.59, 1.34, 0.93, 0.94, 1.04], "images_eV": [1.63, 1.76, 1.82, 2.07, 2.14, 1.97], "images_cell_moment_muB": [0.0, 0.0, 0.0, 0.0, 2.0, 0.0], "its_top_is_a_crossing_of_the_states_of_muB": [0, 2]}, {"minimum_eV": 1.97, "height_A": 1.04, "nearest_neighbours_A": {"C": [1.84, 2.03]}}, {"hop": "climbed", "top_eV": 2.17, "images_height_A": [1.04, 0.64, 0.24, -0.19, -0.67, -1.17, -1.65, -2.05], "images_eV": [1.97, 2.09, 2.17, 2.09, 1.8, 1.32, 0.89, 0.72], "images_cell_moment_muB": [0.0, 0.0, 0.0, 0.0, 0.0, 0.0, 0.0, 0.0]}, {"minimum_eV": 0.72, "height_A": -2.05, "nearest_neighbours_A": {"C": [1.85]}}, {"hop": "not climbed, as it looked far lower than the highest"}, {"minimum_eV": 0.0, "height_A": -2.13, "nearest_neighbours_A": {"C": [2.06, 2.06]}}], "crosses_this_far_from_the_axis_A": 1.3}, "structures": {"about": "Cartesian positions in Å, from r²SCAN+rVV10, of the guest and then of 24 of the sheet's atoms about its way.", "cell": [[14.737, 0.0, 0.0], [-7.368, 12.762, 0.0], [0.0, 0.0, 14.0]], "empty": ["C -1.78 2.49 0.00", "O -0.58 1.81 0.00", "C -1.82 3.89 0.00", "C 1.82 -3.89 0.00", "O 0.58 -1.81 0.00", "C 1.78 -2.49 0.00", "O 1.86 0.40 0.00", "C 3.05 -0.30 0.00", "C 0.63 2.49 0.00", "C 1.84 1.79 0.00", "C 0.63 3.90 0.00", "C 2.99 -1.72 0.00", "C 3.07 2.50 0.00", "C -4.28 -0.37 0.00", "C -3.07 -3.91 0.00", "C -4.30 -1.79 0.00", "C -3.07 -2.50 0.00", "C -3.05 0.30 0.00", "O -1.86 -0.40 0.00", "C -4.25 2.45 0.00", "C -2.99 1.72 0.00", "C -0.63 -3.90 0.00", "C -1.84 -1.79 0.00", "C -0.63 -2.49 0.00"], "landing_from_above": ["Se -1.11 -1.92 2.25", "C -1.79 2.49 -0.05", "O -0.58 1.81 -0.07", "C -1.82 3.89 -0.04", "C 1.83 -3.89 0.05", "O 0.58 -1.84 -0.14", "C 1.79 -2.50 -0.02", "O 1.86 0.40 -0.07", "C 3.05 -0.30 -0.05", "C 0.63 2.48 -0.06", "C 1.84 1.78 -0.06", "C 0.63 3.90 -0.05", "C 2.99 -1.72 -0.04", "C 3.07 2.50 -0.05", "C -4.28 -0.36 0.05", "C -3.07 -3.90 0.08", "C -4.30 -1.79 0.05", "C -3.09 -2.49 0.13", "C -3.06 0.30 -0.02", "O -1.88 -0.42 -0.14", "C -4.25 2.45 -0.02", "C -2.99 1.73 -0.04", "C -0.61 -3.93 0.13", "C -1.86 -1.73 0.34", "C -0.57 -2.47 0.34"], "top_of_the_path": ["Se -1.30 -0.28 0.68", "C -1.82 2.58 0.38", "O -0.57 2.00 0.64", "C -1.81 3.95 0.11", "C 1.86 -3.95 -0.25", "O 0.61 -1.95 -0.11", "C 1.82 -2.55 -0.14", "O 1.87 0.39 0.19", "C 3.05 -0.32 0.06", "C 0.64 2.53 0.26", "C 1.83 1.78 0.15", "C 0.65 3.93 0.06", "C 3.00 -1.75 -0.04", "C 3.06 2.48 0.01", "C -4.26 -0.37 0.34", "C -3.03 -3.94 -0.20", "C -4.23 -1.78 0.14", "C -3.00 -2.53 0.02", "C -3.15 0.43 1.02", "O -3.46 0.36 2.29", "C -4.24 2.50 0.20", "C -3.00 1.84 0.47", "C -0.58 -4.02 -0.33", "C -1.73 -1.95 0.13", "C -0.57 -2.66 -0.14"]}, "run_times": ["r²SCAN+rVV10 relaxations of the perfect sheet's unit in VASP, at eight lattice constants (2 atoms): 292 s on 8 vCPUs (AMD EPYC).", "r²SCAN+rVV10 relaxation in VASP, with any trials of other spin states, 14 runs (70 to 71 atoms): 1,298 to 24,505 s each on 16 vCPUs (AMD EPYC, Intel Xeon).", "a search for resting places and paths, by the learned potential PET-MAD-S 1.6 (71 atoms): 1,003 s on 8 vCPUs (AMD EPYC).", "r²SCAN+rVV10 relaxation of one image across its path, in VASP, 60 runs (71 atoms): 899 to 13,938 s each on 16 vCPUs (AMD EPYC, Intel Xeon).", "r²SCAN+rVV10 search for a saddle in VASP, with the guest's vibrations and any trials of other spin states there, 8 runs (71 atoms): 1,421 to 25,352 s each on 16 vCPUs (AMD EPYC, Intel Xeon).", "r²SCAN+rVV10 search for the lowest crossing of two spin states, in VASP, 4 runs (71 atoms): 6,019 to 16,341 s each on 16 vCPUs (AMD EPYC).", "r²SCAN+rVV10 search for a saddle in VASP, which didn't settle, 2 runs (71 atoms): 3,471 to 5,129 s each on 16 vCPUs (AMD EPYC).", "single points in VASP, with any trials of other spin states, by r²SCAN+rVV10, rev-vdW-DF2, RPBE+D3(0), 3 runs (70 to 71 atoms): 3,358 to 12,096 s each on 16 vCPUs (AMD EPYC).", "single points in VASP, with any trials of other spin states, by r²SCAN+rVV10, HSE06+D3(BJ), 3 runs (70 to 71 atoms): 2,077 to 4,795 s each on 32 vCPUs (AMD EPYC).", "single points in VASP, with any trials of other spin states, by r²SCAN+rVV10 (70 atoms): 2,305 s on 16 vCPUs (AMD EPYC).", "the guest's vibrations by finite differences, in r²SCAN+rVV10, in VASP (71 atoms): 799 s on 16 vCPUs (AMD EPYC).", "single points in VASP, with any trials of other spin states, by r²SCAN+rVV10, rev-vdW-DF2, RPBE+D3(0) (1 atoms): 511 s on 8 vCPUs (AMD EPYC).", "single points in VASP, with any trials of other spin states, by r²SCAN+rVV10, HSE06+D3(BJ) (1 atoms): 389 s on 8 vCPUs (AMD EPYC).", "single points in VASP, with any trials of other spin states, by r²SCAN+rVV10 (1 atoms): 141 s on 8 vCPUs (AMD EPYC)."]}